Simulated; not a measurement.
{"formula": "BaMnBiF", "space_group": "P4/nmm", "property": "Bader charges", "method": {"name": "r²SCAN+rVV10, with Bader's analysis of the density", "program": "our DFT code", "known_error": "In our tests on over 100 crystals, our DFT code's and VASP's mean charges of an element differed by 0.01 e in the median, and by about 0.3 e at most, in perchlorates, where our DFT code's match a calculation with all the electrons."}, "notes": ["A Bader charge is not an oxidation state: in a salt it's usually smaller, and in an alloy it also counts how the atoms share the space.", "Our own script averages the atoms' charges, and gives any maximum of the density on a bond between two like atoms of a non-metal or metalloid to those atoms.", "The values leave out spin–orbit coupling.", "The remaining notes are on the crystal's structure and ground state.", "Without spin–orbit coupling, the gap in r²SCAN+rVV10 of a compound of Pb, Bi or Po can be far wider than the real one, as it is in PbTe and Bi₂Te₃.", "With spin–orbit coupling a gap in r²SCAN+rVV10 is usually too narrow, so it needn't be nearer the real one than the gap without.", "r²SCAN+rVV10 can choose the wrong magnetic order, or give one to a crystal that really has none."], "values": {"mean_charges_e": {"Ba": 1.54, "Mn": 0.62, "Bi": -1.29, "F": -0.87}, "mean_basin_volumes_Å3": {"Ba": 25.8, "Mn": 17.4, "Bi": 42.0, "F": 15.2}}, "structure": {"origin_choice": 2, "cell": {"a": 4.526, "c": 9.79}, "sites": [["Ba", "2c", 0.25, 0.25, 0.358], ["Mn", "2a", 0.75, 0.25, 0], ["Bi", "2c", 0.25, 0.25, 0.8259], ["F", "2b", 0.75, 0.25, 0.5]], "relaxed_in": "r²SCAN+rVV10", "starting_structure": "a calculated one from the Open Quantum Materials Database"}, "ground_state": {"method": "r²SCAN+rVV10", "program": "our DFT code", "energy_above_hull_meV_per_atom": 0, "magnetic_order": "antiferromagnetic"}, "run_times": {"this_property": ["Our DFT code, r²SCAN+rVV10 single point with Bader charges (16 atoms, 98 k-points, spin-polarised): 24 s on 16 vCPUs (AMD EPYC)."]}}